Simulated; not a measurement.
{"formula": "AgBiSCl2", "space_group": "Cmcm", "property": "lattice thermal conductivity", "of": {"temperature_K": 600}, "method": {"name": "the phonons' Boltzmann equation with three-phonon, four-phonon and isotope scattering, and wave-like tunnelling between branches, on forces from r²SCAN", "program": "The DFT code, phono3py 4.13 and FourPhonon 1.3, with our own scripts for the force constants", "known_error": "In our tests near 300 K, some in PBEsol, crystals that were too anharmonic for this method or had imaginary modes came out at 0.3 to 4 times the measured value."}, "notes": ["Wavevectors q are in the reciprocal axes of the conventional cell. After ≡ comes the shortest equivalent one.", "The vibrations are calculated without spin–orbit coupling, which can shift them with such heavy atoms.", "The remaining notes are on the crystal's structure and ground state.", "r²SCAN puts Cu's and Ag's filled d levels too high, so such a compound's gap is typically 1 to 2 eV too narrow, and can close.", "With spin–orbit coupling a gap in r²SCAN is usually too narrow, so it needn't be nearer the real one than the gap without."], "caution": "Some of these results are doubtful; see the notes after them.", "structure": {"cell": {"a": 4.022, "b": 13.846, "c": 8.741}, "sites": [["Ag", "4a", 0, 0, 0], ["Bi", "4c", 0, 0.2911, 0.25], ["S", "4c", 0, 0.9186, 0.25], ["Cl", "8f", 0, 0.3427, 0.5614]], "relaxed_in": "r²SCAN", "starting_structure": "a measured one from the Crystallography Open Database"}, "values": {"conductivity_W_per_m_K": null}, "ground_state": {"method": "r²SCAN", "program": "dft", "energy_above_hull_meV_per_atom": 0, "magnetic_order": "none"}, "notes_on_the_results": {"notes": ["The conductivity isn't settled, since in displacements as large as thermal motion's at 600 K the cubic forces are 30.1% of the harmonic ones, and we trust force constants of the lattice at rest only up to 30%. The fitted force constants give no imaginary phonon.", "Its phonons' widths are on average 49.7% of their frequencies, counting none as over 100%, where we trust this perturbation theory only up to 8%. Without four-phonon scattering, whose calculated rates are unsure once they are so high, the mean width would be 17.4%. The solution itself came to 0.32 W/(m K), as a mean over directions. That and the figures below may be far off, and count as no values. In our tests, crystals that were too anharmonic mostly came out at 0.4 to 0.9 times their measured conductivities, but CuI at 4 times. The force constants were fitted to the forces in 128 randomly displaced supercells, with Born charges found by perturbation theory with r²SCAN.", "By direction, the solution came to 0.31 W/(m K) along a, 0.22 along b and 0.44 along c.", "The heat capacity is 1.68 MJ/(m³ K). In displacements as large as classical thermal motion's, the cubic forces are 30% of the harmonic ones. The strongest bonds set that figure, which says little of a loosely held atom. Over all the modes, most of which carry little heat, the phonons' widths are on average 49.7% of their frequencies, and would be 17.4% without four-phonon scattering. Four-phonon collisions make 49% of the scattering of those that carry the heat.", "Half of the heat is carried by phonons below 105 cm⁻¹, and nine tenths below 253, in a spectrum that reaches 311. Half is carried by free paths of over 0.27 nm, in modes that hold 7.9% of the heat capacity. Half is carried by phonons that are faster than 1.5 km/s, and half by those that live longer than 0.21 ps. These medians follow whichever modes still carry the heat, so more scattering can raise them. Those figures are of the mean over directions. In the worst one, half of the heat is carried by modes that hold 0.40% of the heat capacity, and the carriers' velocities have a median component that way of 0.97 km/s, and their lifetimes a median of 0.29 ps. In the best, those are 4.9%, 1.4 km/s and 0.17 ps.", "By frequency, in steps of 50 cm⁻¹ from zero, the shares of the heat are 27, 21, 14, 12, 14 and 11%, with 1% above 300. By branch, counted from the lowest at each wavevector, the first 6 carry 6, 9, 2, 3, 2 and 3%, and the other 24 together 74%.", "These are the 8 modes with the largest shares of the heat on this mesh of 910 wavevectors, each with its number of equivalent wavevectors, its frequency, speed and lifetime, and their joint share: branch 1 at q = (0, 0, 1/7), ×2, 8 cm⁻¹, 1.5 km/s, 11 ps, 2.0%; branch 2 at q = (0, 1/5, 0), ×2, 9 cm⁻¹, 1.8 km/s, 7.7 ps, 1.7%; branch 2 at q = (0, 0, 1/7), ×2, 10 cm⁻¹, 1.8 km/s, 6.2 ps, 1.6%; branch 4 at q = (1/13, 0, 0), ×2, 20 cm⁻¹, 2.8 km/s, 1.4 ps, 1.0%; branch 1 at q = (0, 1/5, 1/7), ×4, 11 cm⁻¹, 1.4 km/s, 3.8 ps, 1.0%; branch 2 at q = (1/13, 0, 0), ×2, 11 cm⁻¹, 1.7 km/s, 2.9 ps, 0.8%; branch 26 at q = (1/13, 1/5, 1/7), ×8, 253 cm⁻¹, 3.8 km/s, 0.29 ps, 0.8%; branch 2 at q = (0, 1/5, 1/7), ×4, 11 cm⁻¹, 1.5 km/s, 2.5 ps, 0.7%. The modes nearest Γ also stand for the longer waves that the mesh misses, so their shares, and those of the lowest frequencies, depend on the mesh. The four-phonon rates are sampled at random, so the lifetime and share of a mode that is scattered mostly that way can be far off.", "It would be 58% higher without four-phonon scattering, the same with one isotope of each element, and 1% higher by relaxation times. Tunnelling between modes gives 74% of it, or 0.24 W/(m K), which is left out of the shares of the heat above. In grains of 100 nm, whose walls scatter every phonon, it is 0.32 W/(m K), or 100% as much. That includes 0.24 W/(m K) of tunnelling, which was calculated again with the walls' scattering added to the modes' widths. Of the heat in those grains, tunnelling aside, half is carried below 106 cm⁻¹ and nine tenths below 254, and the lowest three branches carry 17%. With tunnelling, the conductivity within such a grain is 0.31 W/(m K) along a, 0.22 along b and 0.43 along c. Tunnelling isn't calculated again for the mean values without four-phonon scattering and with one isotope of each element, but is held at 0.24 W/(m K).", "By the fitted force constants, the lowest optical mode at Γ is 13 cm⁻¹, with 60% of its kinetic energy on Ag and 31% on Bi; and the lowest mode of the waves that double the cell, at the zone-boundary point q = (1, 0, 0) ≡ (0, 1, 0), is 19 cm⁻¹, with 89% of its kinetic energy on Ag. Under 40 cm⁻¹ the fit can be off by tens of cm⁻¹, and can hide a weak instability. A mode can be low because its atoms are heavy, so these shares needn't show which atom is held most loosely.", "At 600 K its phonons are strongly damped. Heat then also shifts their frequencies, which is left out, and can change the value by a third or more.", "In its harmonic spectrum, by frozen waves, a mode at Γ or on the zone's boundary is too soft, beside the calculation's noise, to be sure of its frequency or that it's real."]}, "run_times": {"this_property": ["Drawing of randomly displaced supercells: 1 s on 4 vCPUs (AMD EPYC).", "r²SCAN single point, 88 runs: from 9 s (40 atoms, 8 k-points) to 31 s (50 atoms, 24 k-points) on 16 vCPUs (AMD EPYC), summing to 19 min.", "r²SCAN single point, 44 runs: from 17 s (30 atoms, 2×2×2 k-mesh) to 30 s (30 atoms, 12 k-points) on 4 vCPUs (AMD EPYC), summing to 17 min.", "r²SCAN DFPT permittivity and Born charges with their ground state (10 atoms, 120 k-points, further k-points of its own for the field's response): 34 s on 16 vCPUs (AMD EPYC).", "phono3py and FourPhonon, phonon Boltzmann transport with three-phonon scattering and randomly sampled four-phonon processes, after a fit of force constants to given forces (10 atoms, 910 three-phonon q-points): 5.1 min on 16 vCPUs (Intel Xeon).", "Together these used 7.7 vCPU-hours."]}}